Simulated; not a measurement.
{"material": "amorphous SiO₂/largely crystalline HfO₂ with an oxide layer of 50% Ca and 50% V", "family": "dipole layers between amorphous silica and largely crystalline hafnia", "design": {"dopant": "V", "codopant": "Ca", "share": 50}, "added_cations_1e14_per_cm2": {"Ca": 3.63, "V": 3.63}, "method": "Learned potentials made this structure. NEP89 quenched the two films, and PET-MAD relaxed them, and then, with every mass set to 25 u, melted the middle of the stack at 5000 K, held it at 3200 K for 4.5 ps, cooled it to 1400 K in 9 ps and then to 100 K, and relaxed it. r²SCAN at 500 eV (PAW, Γ point, dipole correction) then relaxed it for up to 12 steps, towards 0.12 eV/Å. Atoms tagged 0 stayed where the potentials put them, and those tagged 2 moved as one body. The undoped stacks' and crystalline oxides' values were calculated beforehand in the DFT code, with the same PAW files. A threshold shift is the vacuum step of a blank, which is the same stack with a layer of HfO₂, less this stack's.", "check_against_measurements": "This method missed its check: for six elements, differences between mean shifts were 0.32 V off, where 0.25 was allowed and predicting no change gives 0.44. That supports a large change's direction, and not its size. The other quantities are unchecked. No measured shift was compared for Ca. No measured shift was compared for V.", "limits": "There is no silicon channel, gate metal or fixed charge, and the layer was put at the interface by hand. The potentials have no explicit long-range electrostatics. PET-MAD's energies favour large dipoles more than r²SCAN's do, so it probably exaggerates differences between layers. The slab's free faces can set its gap. The melt's height is fixed by an assumed volume for each oxide, which the added thickness mostly repeats.", "note": "This is one small glass. Its step scatters from glass to glass by 0.6 to 1.2 V, depending on the layer, so only the mean of many is a prediction. A state's shares are as the DFT code divides it among the atoms, and another division would give other shares.", "zero_of_the_shifts": "The blank only adds HfO₂ to HfO₂, which should shift nothing, yet its vacuum step lies 0.26 ± 0.05 V from that of the stack with no layer, for an unknown cause. So the zero of these shifts is unsure by about that much, and those from the blank were mostly more negative than the measured ones.", "threshold_shift_of_all_cells_V": {"mean": -0.454, "standard_error": 0.074, "cells": 126, "mean_from_the_stack_with_no_layer": -0.197}, "r2SCAN": {"vacuum_step_hafnia_less_silica_eV": 2.064, "slab_gap_eV": 1.58, "highest_filled_state_shares": {"O": 0.95, "Si": 0.0, "Hf": 0.05, "Ca": 0.0, "V": 0.0}, "lowest_empty_state_shares": {"O": 0.28, "Si": 0.02, "Hf": 0.0, "Ca": 0.0, "V": 0.7}, "threshold_shift_V": -3.08, "largest_force_left_eV_per_angstrom": 0.071, "dopants": {"Ca": {"effective_coordination_number": 4.11, "oxygen_bond_angstrom": 2.304, "share_of_its_oxygens_on_Si": 0.53, "share_of_its_oxygens_on_Hf": 0.32}, "V": {"effective_coordination_number": 3.68, "oxygen_bond_angstrom": 1.709, "share_of_its_oxygens_on_Si": 0.2, "share_of_its_oxygens_on_Hf": 0.53}}, "Si_O_Si_bridges": 45, "oxygens_on_one_Si": 6, "O_O_bonds": 0}, "structure_from_the_learned_potentials": {"cell_angstrom": [10.5, 10.5, 29.0], "elements": "O Si O O O Si Si Si Si O O Si O O O O Si O O O O O O Si O Si O O O O O Si O O O O Si O O Si O O Si O Si Si O O O Si Si Si Si O Si Si O Si O O O Si Si O O O O O O O O O O Hf O O O Hf Hf Hf O O O Hf O O O O Hf Hf Hf Hf O Hf Hf O O O O O Hf Hf O O O Hf Hf Hf O O O O O O O Hf O O O O O O O Hf O O Hf Hf Hf O O Hf O O O O Hf O O O O O O Hf O Ca V V O Ca O Ca O O Ca O O O V V O O O O O O", "tags": "1001110111111100000110001101011101111010101110000101000111010000011100012222111221212111111121221122212122212222111211122112121221112211221122121111111111111111111111", "positions_angstrom": [[1.629, 1.691, 10.03], [4.524, 10.298, 5.687], [1.972, 4.996, 6.233], [3.554, 10.493, 9.784], [9.826, 3.166, 11.178], [3.358, 3.059, 12.216], [3.104, 3.962, 6.804], [9.843, 6.808, 12.207], [6.487, 7.916, 10.036], [0.882, 8.74, 10.026], [3.587, 5.557, 15.283], [0.633, 9.234, 11.58], [3.78, 3.804, 10.827], [7.398, 4.018, 10.581], [4.598, 0.019, 7.325], [3.506, 0.895, 5.024], [0.924, 6.164, 6.698], [7.426, 4.479, 6.08], [9.435, 8.549, 8.397], [1.343, 4.512, 10.156], [7.465, 9.145, 10.639], [1.912, 10.171, 6.629], [0.801, 6.593, 8.268], [9.848, 1.529, 6.032], [0.53, 7.926, 12.51], [4.497, 5.059, 14.037], [3.828, 8.836, 5.463], [7.789, 1.406, 11.514], [4.62, 3.964, 6.136], [1.764, 3.347, 12.485], [1.894, 7.576, 16.516], [10.475, 7.61, 9.294], [3.237, 8.404, 7.982], [4.203, 3.538, 13.505], [4.151, 6.005, 12.795], [3.62, 1.477, 11.925], [2.588, 0.742, 10.842], [7.57, 10.186, 7.281], [8.018, 3.516, 13.082], [2.565, 8.672, 6.507], [9.689, 10.019, 11.746], [9.697, 3.078, 6.438], [8.208, 3.009, 11.593], [5.796, 7.139, 11.248], [4.179, 7.067, 11.566], [2.15, 1.126, 5.907], [9.974, 0.565, 7.345], [9.91, 5.659, 6.315], [6.497, 2.114, 6.668], [2.974, 4.825, 9.856], [7.138, 0.727, 6.097], [8.372, 10.468, 10.96], [8.919, 4.444, 6.786], [8.658, 4.427, 8.405], [4.135, 9.626, 8.61], [7.266, 4.91, 9.218], [5.473, 8.766, 9.1], [0.645, 4.114, 11.613], [6.092, 4.233, 8.283], [1.77, 10.308, 11.901], [2.488, 2.455, 6.803], [8.942, 10.105, 8.163], [6.124, 3.7, 6.739], [1.508, 7.546, 6.024], [8.492, 1.073, 5.252], [7.157, 6.55, 9.268], [8.876, 0.516, 9.488], [9.703, 6.837, 10.506], [3.309, 4.565, 8.269], [6.03, 0.002, 5.151], [0.724, 1.404, 5.174], [3.382, 6.313, 10.307], [3.539, 2.73, 22.158], [5.289, 3.846, 22.439], [0.042, 5.256, 21.957], [5.282, 5.217, 23.908], [3.635, 4.022, 18.324], [7.123, 0.241, 19.824], [7.029, 5.567, 19.866], [7.042, 1.263, 23.549], [7.04, 0.007, 21.967], [8.594, 1.553, 20.143], [1.788, 10.467, 23.921], [5.384, 2.856, 18.59], [7.037, 7.98, 22.15], [5.314, 9.33, 20.235], [1.811, 6.568, 20.076], [6.076, 5.128, 14.51], [1.861, 8.052, 18.631], [3.576, 0.034, 19.84], [0.012, 5.569, 19.87], [1.749, 3.123, 18.395], [3.528, 5.257, 21.958], [8.763, 2.879, 18.77], [8.793, 3.845, 22.442], [8.786, 5.22, 23.909], [2.005, 9.285, 20.267], [5.285, 4.084, 20.301], [8.795, 10.468, 23.919], [5.29, 10.468, 23.922], [5.287, 9.098, 22.449], [3.585, 5.446, 19.854], [3.536, 0.006, 21.965], [8.43, 9.254, 20.133], [0.042, 2.73, 22.16], [3.533, 6.508, 23.543], [1.79, 3.848, 22.446], [8.731, 8.068, 18.462], [0.041, 0.008, 21.961], [0.036, 7.982, 22.153], [5.293, 2.41, 23.969], [1.782, 7.661, 23.972], [8.824, 4.172, 20.32], [7.035, 4.126, 18.406], [2.635, 1.415, 18.735], [3.541, 1.261, 23.549], [7.162, 1.688, 18.11], [10.484, 4.283, 18.263], [8.789, 6.631, 20.023], [1.792, 2.41, 23.976], [5.287, 7.658, 23.971], [3.482, 8.19, 14.539], [5.249, 1.376, 19.885], [7.034, 6.511, 23.538], [10.478, 1.82, 18.014], [7.032, 5.256, 21.953], [5.259, 8.038, 18.531], [8.788, 9.098, 22.445], [0.042, 1.259, 23.549], [3.58, 9.364, 18.193], [5.262, 6.616, 20.093], [6.797, 0.487, 16.356], [7.044, 2.731, 22.155], [8.783, 7.66, 23.97], [8.773, 7.798, 16.446], [1.784, 4.013, 20.236], [1.785, 9.098, 22.446], [3.535, 7.981, 22.159], [2.365, 2.751, 16.375], [6.996, 6.98, 18.35], [1.786, 5.218, 23.919], [8.791, 2.411, 23.976], [6.797, 9.623, 17.953], [0.035, 6.512, 23.543], [1.46, 0.225, 16.345], [10.368, 6.404, 16.108], [3.51, 7.272, 15.866], [3.087, 1.238, 16.345], [0.051, 7.003, 18.333], [4.375, 9.932, 13.402], [3.713, 8.526, 11.834], [0.003, 2.477, 9.058], [8.633, 4.672, 15.529], [6.305, 9.887, 14.838], [7.191, 7.658, 14.923], [7.006, 2.481, 15.437], [10.488, 9.498, 18.196], [8.595, 7.008, 13.134], [10.443, 0.305, 17.13], [7.435, 3.927, 14.71], [3.54, 6.833, 18.324], [8.945, 0.353, 16.294], [3.435, 0.921, 14.806], [5.113, 7.669, 16.444], [4.813, 1.423, 16.984], [0.083, 5.35, 12.454]]}, "structure_after_r2SCAN": {"cell_angstrom": [10.5, 10.5, 29.0], "elements": "O Si O O O Si Si Si Si O O Si O O O O Si O O O O O O Si O Si O O O O O Si O O O O Si O O Si O O Si O Si Si O O O Si Si Si Si O Si Si O Si O O O Si Si O O O O O O O O O O Hf O O O Hf Hf Hf O O O Hf O O O O Hf Hf Hf Hf O Hf Hf O O O O O Hf Hf O O O Hf Hf Hf O O O O O O O Hf O O O O O O O Hf O O Hf Hf Hf O O Hf O O O O Hf O O O O O O Hf O Ca V V O Ca O Ca O O Ca O O O V V O O O O O O", "tags": "1001110111111100000110001101011101111010101110000101000111010000011100012222111221212111111121221122212122212222111211122112121221112211221122121111111111111111111111", "positions_angstrom": [[1.514, 1.566, 10.005], [4.524, 10.298, 5.687], [1.972, 4.996, 6.233], [3.522, 10.501, 9.749], [9.744, 3.12, 11.194], [3.275, 2.995, 12.192], [3.104, 3.962, 6.804], [9.735, 6.752, 12.172], [6.451, 7.892, 10.029], [0.842, 8.715, 10.049], [3.299, 5.422, 15.182], [0.555, 9.196, 11.604], [3.701, 3.74, 10.796], [7.361, 3.998, 10.56], [4.598, 0.019, 7.325], [3.506, 0.895, 5.024], [0.924, 6.164, 6.698], [7.426, 4.479, 6.08], [9.435, 8.549, 8.397], [1.265, 4.428, 10.117], [7.43, 9.112, 10.636], [1.912, 10.171, 6.629], [0.801, 6.593, 8.268], [9.848, 1.529, 6.032], [0.393, 7.884, 12.502], [4.325, 5.011, 14.022], [3.828, 8.836, 5.463], [7.705, 1.382, 11.483], [4.62, 3.964, 6.136], [1.684, 3.29, 12.448], [1.448, 7.353, 16.405], [10.455, 7.59, 9.298], [3.237, 8.404, 7.982], [4.128, 3.488, 13.453], [4.077, 5.974, 12.761], [3.539, 1.429, 11.876], [2.516, 0.671, 10.828], [7.57, 10.186, 7.281], [7.86, 3.479, 13.075], [2.565, 8.672, 6.507], [9.637, 10.023, 11.74], [9.697, 3.078, 6.438], [8.121, 2.981, 11.605], [5.716, 7.063, 11.173], [4.107, 7.017, 11.527], [2.15, 1.126, 5.907], [9.974, 0.565, 7.345], [9.91, 5.659, 6.315], [6.497, 2.114, 6.668], [2.899, 4.772, 9.849], [7.138, 0.727, 6.097], [8.313, 10.45, 10.962], [8.919, 4.444, 6.786], [8.658, 4.427, 8.405], [4.135, 9.626, 8.61], [7.258, 4.91, 9.222], [5.473, 8.772, 9.077], [0.566, 4.069, 11.599], [6.092, 4.233, 8.283], [1.727, 10.238, 11.914], [2.488, 2.455, 6.803], [8.942, 10.105, 8.163], [6.124, 3.7, 6.739], [1.508, 7.546, 6.024], [8.492, 1.073, 5.252], [7.147, 6.548, 9.239], [8.841, 0.5, 9.487], [9.664, 6.784, 10.458], [3.309, 4.565, 8.269], [6.03, 0.002, 5.151], [0.724, 1.404, 5.174], [3.275, 6.263, 10.294], [3.073, 2.569, 22.021], [4.823, 3.686, 22.302], [-0.424, 5.096, 21.82], [4.816, 5.057, 23.771], [3.168, 3.874, 18.19], [6.661, 0.109, 19.712], [6.571, 5.418, 19.738], [6.576, 1.103, 23.412], [6.574, -0.154, 21.83], [8.125, 1.422, 19.978], [1.322, 10.306, 23.784], [4.917, 2.727, 18.445], [6.571, 7.82, 22.013], [4.844, 9.187, 20.096], [1.386, 6.413, 19.956], [5.89, 5.096, 14.53], [1.427, 7.9, 18.53], [3.111, -0.106, 19.703], [-0.435, 5.422, 19.768], [1.288, 2.98, 18.272], [3.062, 5.097, 21.821], [8.298, 2.748, 18.615], [8.327, 3.684, 22.305], [8.32, 5.059, 23.772], [1.54, 9.146, 20.12], [4.83, 3.929, 20.151], [8.329, 10.307, 23.782], [4.824, 10.307, 23.785], [4.821, 8.937, 22.312], [3.138, 5.295, 19.73], [3.07, -0.155, 21.828], [7.969, 9.121, 19.978], [-0.424, 2.57, 22.023], [3.067, 6.348, 23.406], [1.324, 3.687, 22.309], [8.281, 7.912, 18.361], [-0.425, -0.153, 21.824], [-0.43, 7.821, 22.016], [4.827, 2.25, 23.832], [1.316, 7.5, 23.836], [8.375, 4.028, 20.16], [6.569, 3.991, 18.253], [2.159, 1.258, 18.564], [3.075, 1.1, 23.412], [6.704, 1.563, 17.938], [10.056, 4.2, 18.085], [8.326, 6.485, 19.898], [1.326, 2.249, 23.839], [4.821, 7.497, 23.834], [2.978, 8.035, 14.413], [4.785, 1.225, 19.706], [6.568, 6.35, 23.401], [9.999, 1.695, 17.838], [6.566, 5.096, 21.816], [4.807, 7.893, 18.43], [8.322, 8.938, 22.308], [-0.424, 1.098, 23.412], [3.126, 9.221, 18.053], [4.806, 6.469, 19.978], [6.364, 0.326, 16.271], [6.578, 2.57, 22.018], [8.317, 7.499, 23.833], [8.387, 7.554, 16.346], [1.307, 3.854, 20.098], [1.319, 8.938, 22.309], [3.069, 7.82, 22.022], [1.879, 2.671, 16.24], [6.536, 6.839, 18.222], [1.32, 5.058, 23.782], [8.325, 2.25, 23.839], [6.333, 9.483, 17.817], [-0.431, 6.351, 23.406], [0.996, 0.14, 16.138], [9.965, 6.068, 16.199], [3.074, 7.141, 15.767], [2.614, 1.17, 16.174], [-0.385, 6.896, 18.28], [4.01, 9.8, 13.475], [3.662, 8.49, 11.731], [-0.083, 2.451, 9.093], [8.357, 4.328, 15.626], [5.931, 9.734, 14.714], [6.883, 7.571, 14.82], [6.579, 2.337, 15.261], [10.039, 9.378, 18.011], [8.424, 6.901, 12.998], [9.99, 0.179, 16.955], [7.151, 3.779, 14.694], [3.112, 6.68, 18.179], [8.484, 0.193, 16.113], [2.951, 0.923, 14.606], [4.661, 7.598, 16.306], [4.343, 1.312, 16.801], [0.024, 5.318, 12.413]]}, "run_times": ["melt and quench of 2 cells with the learned potential PET-MAD, 64 runs (166 atoms): 2,355 to 5,177 s each on 4 vCPUs (AMD EPYC, Intel Xeon).", "r²SCAN relaxation, 128 runs (166 atoms): 123 to 894 s each on 16 vCPUs (AMD EPYC, Intel Xeon).", "HSE06 single point, 4 runs (166 atoms): 862 to 1,132 s each on 16 vCPUs (Intel Xeon)."]}